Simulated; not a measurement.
{"material": "amorphous Al₅₄B₄₆ oxide", "family": "silicate glasses and oxynitrides", "design": {"base": "Al", "second": "B", "second_percent": 46, "third": null, "third_percent": 0, "fourth": null, "fourth_percent": 0, "nitrogen": 0}, "nominal_atomic_percent": {"Al": 21.6, "B": 18.4, "O": 60.0}, "method": "One cell of this glass, which learned potentials quenched from the melt and DFT then relaxed. One cell's values scatter about the glass's. Springs kept the hot anions from pairing. So fast a quench leaves more disorder than a real glass has, and the composition may really crystallise or unmix. VASP then calculated the cells in r²SCAN+rVV10 at one k-point, without spin. A cell counts as relaxed if no force is over 0.15 eV/Å. A learned potential proposes how the ions follow a strain or a field, and directions in which it slides are pinned. That can leave one cell's modulus a fifth too high. The moduli are Voigt's averages, an upper bound. Neighbours are counted within 1.32 times the cation's usual distance to its three nearest anions, and their means are over the cations. The mean bond length averages each kind of bond's median. The formation energy is from the elements' crystals and molecules, whose runs had their own cutoff and k-meshes, with no correction. The electrons' responses are plain r²SCAN's. The spectrum is of independent electrons on a finer mesh, with the empty bands raised by HSE06's shift. Tauc's line is fitted where α is 30,000 to 200,000 per cm, and no gap is given where it ends well below the cells' lowest transitions. The index is at 633 nm, from ε∞ in a finite field, with that spectrum's dispersion.", "check_against_measurements": {"summary": "Against measurements on dense films and bulk glasses of oxides and oxynitrides, this method's mean error, and its root-mean-square error in a change, were: density 1% low and 5% (45 cases); Young's modulus 18% low and 21% (29 cases); index 1% high and 3% (34 cases); dielectric constant κ 3% low and 37% (76 cases); Tauc gap 13% low and 23% (31 cases, and 1 with no value). Over amorphous materials of all sorts, they were 1% high and 2% for 50 bond lengths, and 1% high and 13% for 53 coordination numbers. No formation energy or thermal conductivity was compared.", "properties": {"density": {"bar": "met", "least_change_taken_as_resolved": "12%"}, "Young's modulus": {"bar": "missed, with an error in a change of 21% (23% among films), against a bar of 11% and 64% for predicting no change", "least_change_taken_as_resolved": "26%"}, "refractive index": {"bar": "missed, with an error in a change of 4.1% among films, against a bar of 3.5% and 19% for predicting no change", "least_change_taken_as_resolved": "7%"}, "dielectric constant κ": {"bar": "missed, with an error in a change of 37% (45% among films), against a bar of 15% and 90% for predicting no change", "least_change_taken_as_resolved": "57%"}, "Tauc gap": {"bar": "missed, with an error in a change of 23%, against a bar of 9% and 39% for predicting no change", "least_change_taken_as_resolved": "26%"}, "mean bond length": {"bar": "missed, with an error in a change of 2.7% among films, against a bar of 2% and 22% for predicting no change", "least_change_taken_as_resolved": "4%"}, "mean coordination number": {"bar": "missed, with an error in a change of 13% (15% among films), against a bar of 10% and 69% for predicting no change", "least_change_taken_as_resolved": "17%"}}}, "atoms_in_the_cell": {"Al": 22, "B": 18, "O": 60}, "density_g_per_cm3": 2.715, "youngs_modulus_gpa": 98.502, "mean_coordination": 3.95, "mean_bond_length_angstrom": 1.665, "formation_energy_ev_per_atom": -2.894, "bulk_modulus_gpa": 74.422, "shear_modulus_gpa": 38.495, "failures": [], "structure_from_the_learned_potential": {"cubic_cell_side_angstrom": 10.315, "positions_angstrom": {"Al": [[1.5, 2.491, 4.25], [8.148, 4.956, 7.662], [2.354, 8.602, 1.332], [5.596, 8.509, 3.725], [5.862, 7.07, 8.991], [6.686, 2.743, 5.423], [5.415, 5.361, 3.718], [0.146, 6.52, 2.053], [2.87, 7.617, 3.797], [8.393, 1.119, 0.825], [6.266, 2.359, 2.336], [8.404, 8.474, 3.976], [3.012, 4.903, 5.953], [6.997, 8.816, 0.842], [4.616, 4.424, 0.505], [0.749, 9.922, 4.508], [9.838, 2.52, 9.159], [8.526, 6.182, 10.123], [0.977, 5.289, 8.874], [3.182, 1.941, 9.505], [3.677, 0.494, 3.334], [7.254, 6.944, 6.02]], "B": [[1.757, 8.906, 7.665], [4.28, 9.006, 7.525], [5.143, 0.256, 5.745], [5.624, 4.868, 6.48], [7.295, 3.613, 10.196], [9.484, 2.523, 2.811], [1.914, 3.188, 7.188], [3.369, 6.747, 9.95], [9.806, 8.84, 0.677], [9.563, 6.587, 5.74], [0.467, 3.971, 1.028], [5.648, 0.459, 10.218], [1.571, 7.289, 5.8], [0.968, 0.467, 0.269], [8.898, 2.188, 6.973], [3.456, 4.082, 3.169], [0.141, 0.257, 7.3], [8.067, 6.027, 2.494]], "O": [[4.723, 9.903, 4.547], [4.649, 6.033, 9.952], [4.766, 1.203, 9.564], [0.938, 5.084, 1.559], [2.14, 3.108, 5.807], [6.908, 8.843, 2.574], [9.527, 1.204, 7.828], [9.584, 5.838, 8.717], [6.598, 0.949, 0.885], [5.462, 1.537, 5.668], [1.708, 8.483, 4.887], [2.225, 0.807, 0.188], [2.374, 3.342, 3.015], [9.01, 6.884, 3.139], [6.832, 8.255, 4.924], [2.011, 0.816, 3.947], [2.769, 6.57, 5.386], [5.93, 5.793, 5.461], [10.144, 2.981, 1.691], [0.491, 3.824, 9.926], [2.981, 9.486, 7.663], [6.818, 5.96, 2.854], [10.08, 2.514, 4.0], [3.404, 7.99, 0.156], [9.175, 3.386, 7.65], [8.984, 7.832, 5.7], [8.254, 1.913, 2.446], [7.022, 6.526, 7.735], [7.156, 7.297, 10.254], [3.314, 9.236, 2.629], [6.418, 3.447, 3.814], [9.819, 7.495, 0.608], [5.842, 9.435, 10.029], [1.641, 7.386, 2.45], [8.622, 5.61, 6.015], [1.455, 7.682, 7.177], [4.557, 7.112, 3.515], [8.161, 1.936, 5.938], [9.679, 9.562, 3.538], [0.756, 9.459, 0.802], [10.14, 1.158, 0.015], [4.664, 7.825, 7.999], [6.674, 3.988, 6.781], [4.331, 4.65, 2.239], [6.265, 3.568, 0.804], [3.899, 4.507, 4.411], [0.393, 0.364, 6.018], [8.203, 2.577, 10.028], [8.659, 9.583, 0.64], [4.714, 1.627, 2.61], [5.168, 9.834, 6.883], [3.414, 3.5, 10.119], [1.962, 2.213, 8.111], [0.523, 6.334, 5.472], [1.743, 4.552, 7.447], [7.451, 4.719, 9.417], [8.675, 5.418, 1.414], [0.701, 9.697, 8.185], [4.41, 4.714, 6.994], [2.221, 6.189, 9.593]]}}, "structure_relaxed_by_dft": {"cubic_cell_side_angstrom": 10.225, "positions_angstrom": {"Al": [[1.437, 2.419, 4.208], [8.093, 4.963, 7.618], [2.42, 8.548, 1.349], [5.489, 8.509, 3.627], [5.819, 7.275, 8.972], [6.542, 2.747, 5.522], [5.364, 5.346, 3.757], [0.186, 6.468, 2.095], [2.86, 7.518, 3.824], [8.357, 1.1, 0.701], [6.272, 2.525, 2.452], [8.279, 8.454, 3.895], [2.953, 4.817, 5.92], [6.96, 8.893, 0.76], [4.659, 4.422, 0.462], [0.724, 9.821, 4.483], [9.962, 2.507, 9.019], [8.471, 6.161, 10.052], [0.972, 5.337, 8.807], [3.196, 1.892, 9.367], [3.69, 0.551, 3.282], [7.142, 6.979, 6.01]], "B": [[1.66, 8.758, 7.61], [4.154, 8.828, 7.402], [5.045, 0.272, 5.767], [5.531, 4.87, 6.523], [7.314, 3.577, 10.101], [9.337, 2.475, 2.781], [1.742, 3.184, 7.14], [3.388, 6.729, 9.854], [9.821, 8.746, 0.695], [9.434, 6.556, 5.646], [0.464, 3.953, 1.092], [5.61, 0.234, 9.76], [1.521, 7.18, 5.759], [1.043, 0.477, 0.311], [8.781, 2.161, 6.945], [3.439, 3.99, 3.126], [0.065, 0.217, 7.26], [8.003, 5.981, 2.475]], "O": [[4.673, 9.887, 4.539], [4.682, 6.071, 9.928], [4.703, 1.017, 9.212], [0.964, 4.99, 1.748], [2.034, 3.04, 5.783], [6.82, 8.84, 2.503], [9.365, 1.153, 7.794], [9.505, 5.844, 8.623], [6.639, 0.597, 0.47], [5.285, 1.585, 5.773], [1.693, 8.407, 4.887], [2.306, 0.831, 0.235], [2.41, 3.166, 2.975], [8.926, 6.879, 3.102], [6.727, 8.222, 4.839], [1.994, 0.766, 3.891], [2.729, 6.478, 5.367], [5.808, 5.804, 5.51], [10.013, 2.923, 1.679], [0.503, 3.894, 9.902], [2.868, 9.367, 7.521], [6.763, 5.879, 2.853], [9.922, 2.464, 3.978], [3.352, 8.016, 0.056], [9.154, 3.372, 7.55], [8.892, 7.819, 5.637], [8.076, 1.885, 2.369], [6.979, 6.617, 7.734], [7.162, 7.275, 0.046], [3.449, 9.166, 2.596], [6.345, 3.51, 3.933], [9.854, 7.402, 0.607], [5.761, 9.074, 9.623], [1.692, 7.346, 2.453], [8.483, 5.6, 5.951], [1.367, 7.51, 7.158], [4.526, 7.037, 3.506], [8.005, 1.904, 5.933], [9.576, 9.529, 3.484], [0.844, 9.395, 0.865], [10.146, 1.16, 10.223], [4.481, 7.615, 7.841], [6.606, 4.013, 6.833], [4.328, 4.548, 2.207], [6.285, 3.496, 0.822], [3.827, 4.452, 4.375], [0.37, 0.366, 5.985], [8.218, 2.564, 9.887], [8.694, 9.492, 0.633], [4.847, 1.57, 2.54], [5.095, 9.671, 6.844], [3.555, 3.45, 9.881], [1.661, 2.239, 8.131], [0.474, 6.26, 5.336], [1.667, 4.549, 7.373], [7.413, 4.707, 9.353], [8.635, 5.352, 1.417], [0.604, 9.537, 8.134], [4.317, 4.6, 6.977], [2.258, 6.081, 9.594]]}}, "run_times": ["melt and quench on the learned potential PET-MAD-S 1.6, 6 runs (100 atoms): 4,538 to 5,126 s each on 4 vCPUs (Intel Xeon).", "r²SCAN+rVV10 relaxation in VASP, 6 runs (100 atoms): 172 to 455 s each on 16 vCPUs (AMD EPYC, Intel Xeon).", "r²SCAN response to a field in VASP, 4 runs (100 atoms): 468 to 3,882 s each on 16 vCPUs (AMD EPYC, Intel Xeon).", "r²SCAN+rVV10 force constants in VASP, 4 runs (100 atoms): 500 to 660 s each on 16 vCPUs (AMD EPYC).", "r²SCAN+rVV10 elastic constants in VASP, 6 runs (100 atoms): 543 to 813 s each on 16 vCPUs (AMD EPYC, Intel Xeon).", "HSE06 levels in VASP, 4 runs (100 atoms): 81 to 133 s each on 16 vCPUs (AMD EPYC, Intel Xeon).", "r²SCAN optical spectrum in VASP, 4 runs (100 atoms): 264 to 329 s each on 16 vCPUs (AMD EPYC, Intel Xeon).", "r²SCAN response to a field in VASP (again, by damped steps, as the Born charges had missed their sum rule) (100 atoms): 1,441 s on 16 vCPUs (AMD EPYC)."]}